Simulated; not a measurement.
{"formula": "Li2Ti3O7", "space_group": "P2_1/m", "property": "band gap", "method": {"name": "HSE06, without phonons or spin–orbit coupling, but for the values that name the coupling", "program": "dft"}, "notes": ["HSE06's band edges were sought on its k-mesh, at points where the ground state's bands lie at or near their edges, and where its own levels pointed to a narrower gap. So a place that symmetry doesn't fix is usually taken from those bands, and is only rough.", "Coordinates of k are in the reciprocal axes of the conventional cell."], "caution": "The crystal's structure or ground state is in some doubt; see the notes after the results.", "values": {"band_gap_eV": 4.81, "gap_type": "indirect", "valence_top_at": "near k = (0.48, 0.41, −0.46)", "conduction_bottom_at": "Γ", "least_direct_gap_eV": 4.85, "least_direct_gap_at": "Γ", "band_gap_with_spin_orbit_eV": 4.8}, "structure": {"cell": {"a": 7.535, "b": 3.727, "c": 9.363, "beta": 97.35}, "sites": [["Li", "2e", 0.0741, 0.25, 0.0939], ["Li", "2e", 0.9004, 0.25, 0.6751], ["Ti", "2e", 0.2345, 0.25, 0.8416], ["Ti", "2e", 0.3348, 0.25, 0.5322], ["Ti", "2e", 0.4473, 0.25, 0.2211], ["O", "2e", 0.0093, 0.25, 0.8756], ["O", "2e", 0.1465, 0.25, 0.6291], ["O", "2e", 0.2432, 0.25, 0.3366], ["O", "2e", 0.3207, 0.25, 0.051], ["O", "2e", 0.4929, 0.25, 0.7425], ["O", "2e", 0.5944, 0.25, 0.4513], ["O", "2e", 0.6957, 0.25, 0.1641]], "relaxed_in": "r²SCAN", "starting_structure": "a calculated one from the Materials Project"}, "ground_state": {"method": "r²SCAN", "program": "dft", "energy_above_hull_meV_per_atom": 20, "band_gap_eV": 3.55, "magnetic_order": "none"}, "notes_on_the_results": {"notes": ["The gap with spin–orbit coupling is HSE06's, less the 0.01 eV that the coupling takes from the gap in r²SCAN on this structure.", "The remaining notes are on the crystal's structure and ground state.", "Learned potentials relaxed some other structures of this formula and put them higher, and DFT didn't calculate them, so one may still be lower."], "on_the_method": {"known_error": "In our tests on 35 oxides of early transition metals to which it gave over 4 eV, HSE06's gap was always wider than the measured one, mostly an edge of absorption, by 1.0 eV on average."}}, "run_times": {"this_property": ["HSE06 single point with band energies (24 atoms, 30 k-points, bands at 12 k-points): 34 s on 16 vCPUs (AMD EPYC).", "r²SCAN+SOC single point with band energies (24 atoms, 36 k-points, with a search for the band edges over many further k-points): 17 s on 16 vCPUs (AMD EPYC).", "Together these used 14 vCPU-minutes.", "Of these, the runs added for a study of the band edges with spin–orbit coupling (methods run: r²SCAN+SOC) used 4.5 vCPU-minutes.", "A calculation may also rest on runs that weren't added for it."]}}